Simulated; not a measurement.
{"formula": "CsCrVCl6", "space_group": "P312", "property": "Bader charges", "method": {"name": "r²SCAN+U+rVV10 (U = 1 eV on Cr and 1 eV on V), with Bader's analysis of the density", "program": "our DFT code", "known_error": "In our tests on over 100 crystals, our DFT code's and VASP's mean charges of an element differed by 0.01 e in the median, and by about 0.3 e at most, in perchlorates, where our DFT code's match a calculation with all the electrons."}, "notes": ["A Bader charge is not an oxidation state: in a salt it's usually smaller, and in an alloy it also counts how the atoms share the space.", "Our own script averages the atoms' charges, and gives any maximum of the density on a bond between two like atoms of a non-metal or metalloid to those atoms.", "The remaining notes are on the crystal's structure and ground state.", "In our tests on five chlorides and bromides, the gap in r²SCAN with a U was up to 1.5 eV too narrow.", "r²SCAN+U+rVV10 can choose the wrong magnetic order, or give one to a crystal that really has none."], "caution": "The crystal's structure or ground state is in some doubt; see the notes after the results.", "structure": {"cell": {"a": 6.255, "c": 7.824}, "sites": [["Cs", "1a", 0, 0, 0], ["Cr", "1d", "1/3", "2/3", 0.5], ["V", "1f", "2/3", "1/3", 0.5], ["Cl", "6l", 0.0136, 0.3682, 0.3261]], "relaxed_in": "r²SCAN+U+rVV10 (U = 1 eV on Cr and 1 eV on V)", "starting_structure": "a calculated one from the Alexandria database"}, "values": {"mean_charges_e": {"Cs": 0.9, "Cr": 1.66, "V": 1.47, "Cl": -0.67}, "mean_basin_volumes_Å3": {"Cs": 38.3, "Cr": 9.2, "V": 11.2, "Cl": 29.6}}, "ground_state": {"method": "r²SCAN+U+rVV10", "program": "our DFT code", "energy_above_hull_meV_per_atom": 42, "magnetic_order": "ferromagnetic", "kind_of_order_is_decided_in_this_method": false}, "notes_on_the_results": {"notes": ["The basins leave out 11% of the cell, where the density is under 0.001 electrons per bohr³.", "The remaining notes are on the crystal's structure and ground state.", "The magnetic order is undecided, since the lowest states are too close to rank with confidence."]}, "run_times": {"this_property": ["Our DFT code, r²SCAN+U+rVV10 single point with Bader charges (9 atoms, 192 k-points, spin-polarised): 31 s on 16 vCPUs (Intel Xeon)."]}}